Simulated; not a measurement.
{"formula": "BaSr2Ir", "space_group": "Cm", "property": "one free layer's structure and bands, and the energy to peel it off the crystal", "method": {"name": "r²SCAN+rVV10", "program": "dft", "known_error": "In our tests its exfoliation energies lay within the wide scatter of measurements for three crystals and 35% under the one measurement for a fourth, and of gapless layers only graphene has been compared, whose work function it put 0.3 eV too low."}, "notes": ["The layer is polar, so its work functions are for its lower face and then its upper one, by the heights in its structure.", "The layer's values leave out spin–orbit coupling.", "The layer was relaxed with about 14 Å of vacuum between its images, keeping its symmetry, and wasn't tested for distortions or unstable vibrations. Its cell is converged to about 0.3% by its stress, with any steps made between relaxations in fixed cells.", "The space group and the ground state are the bulk crystal's, as are the sizes of the errors in the later notes, though their warnings about the method hold for the layer too."], "caution": "Some of these results are doubtful; see the notes after them.", "structure": {"free_layer": {"layer_group_in_its_standard_setting": "cm11", "cell": {"a": 7.599, "b": 7.599, "gamma": 119.99}, "columns": ["element", "x", "y", "height_Å"], "atoms": [["Ba", 0.1698, 0.8219, 1.614], ["Ba", 0.8219, 0.1698, 1.614], ["Sr", 0.1748, 0.5255, -1.614], ["Sr", 0.5255, 0.1748, -1.614], ["Sr", 0.8199, 0.8199, -1.596], ["Sr", 0.5156, 0.5156, 1.499], ["Ir", 0.5053, 0.842, 0.02], ["Ir", 0.842, 0.5053, 0.02]], "relaxed_in": "r²SCAN+rVV10"}, "bulk_crystal": {"cell": {"a": 7.562, "b": 13.028, "c": 7.183, "beta": 90.5}, "sites": [["Ba", "4b", 0, 0.1733, 0], ["Sr", "2a", 0.1861, 0, 0.457], ["Sr", "2a", 0.4772, 0, 0.0023], ["Sr", "4b", 0.154, 0.3264, 0.4548], ["Ir", "4b", 0.3278, 0.168, 0.2232]], "relaxed_in": "r²SCAN+rVV10", "starting_structure": "a calculated one from the Alexandria database"}}, "values": {"exfoliation_energy_meV_per_Å2": 33.8, "exfoliation_energy_meV_per_atom": 208, "exfoliation_energy_from_a_better_stacking_meV_per_Å2": 34.9, "layer_band_gap_eV": 0.0, "layer_states_at_fermi_level_per_eV_per_atom": 0.84, "layer_work_function_eV": [2.65, 2.4], "layer_step_in_vacuum_level_eV": 0.25, "layer_magnetic_order": "none", "layer_thickness_between_outermost_nuclei_Å": 3.23, "layer_strain_when_freed_percent": {"least": 0.5, "greatest": 1.0}, "layer_spacing_in_the_crystal_Å": 7.18, "shortest_contact_between_layers_Å": 4.48}, "ground_state": {"method": "r²SCAN+rVV10", "program": "dft", "energy_above_hull_meV_per_atom": 69, "magnetic_order": "none"}, "notes_on_the_results": {"notes": ["Those differ slightly, which adds to the error of any difference between the runs, and can by itself fail a check.", "By an estimate from runs of rigid layers, the crystal would gain 1.1 meV/Å² by sliding its layers to another stacking.", "The shortest contact between the crystal's layers is Sr–Sr, which may be partly a chemical bond, unlike those in the van der Waals crystals of our tests.", "The remaining notes are on the crystal's structure and ground state.", "Another structure of this formula, one from Alexandria in space group Cmcm, lies 27 meV per atom below the crystal."]}, "run_times": {"this_property": ["r²SCAN+rVV10 single point, 9 runs (8 atoms, 640 k-points): 28 to 70 s each on 16 vCPUs (AMD EPYC), summing to 6.5 min.", "r²SCAN+rVV10 single point, 4 runs (8 atoms, 64 k-points, cell with vacuum): from 32 s to 2.4 min (spin-polarised) on 16 vCPUs (AMD EPYC), summing to 5.6 min.", "r²SCAN+rVV10 relaxation in a fixed cell, 4 runs (8 atoms, 64 k-points, cell with vacuum, 4 steps): 78 s to 2.1 min each on 16 vCPUs (AMD EPYC), summing to 6.3 min.", "r²SCAN+rVV10 single point with band energies (8 atoms, 64 k-points, bands at 96 k-points, cell with vacuum): 67 s on 16 vCPUs (AMD EPYC).", "Together these used 5.2 vCPU-hours."]}}